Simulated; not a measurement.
{"formula": "Na2Li3AuO4", "space_group": "C2/m", "property": "band gap", "method": {"name": "HSE06, without phonons or spin–orbit coupling, but for the values that name the coupling", "program": "dft", "known_error": "In our one test on a compound with trivalent Cu, Ag or Au, the mixed-valent AgO, HSE06's gap was a few tenths of an eV narrower than the measured one, though it often overstates other metals' gaps between d levels."}, "notes": ["If this gap lies between the filled and the empty d levels of Au, excitations within that shell can absorb light far below it.", "The change that spin–orbit coupling makes to the gap is from HSE06 made self-consistent with it.", "Coordinates of k are in the reciprocal axes of the conventional cell."], "values": {"band_gap_eV": 3.76, "gap_type": "direct", "valence_top_at": "zone-boundary point k = (0, 1, 0.5)", "conduction_bottom_at": "zone-boundary point k = (0, 1, 0.5)", "least_direct_gap_eV": 3.76, "band_gap_with_spin_orbit_eV": 3.8, "least_direct_gap_with_spin_orbit_eV": 3.8}, "structure": {"cell": {"a": 4.919, "b": 9.77, "c": 5.159, "beta": 108.22}, "sites": [["Na", "4g", 0, 0.3125, 0], ["Li", "2a", 0, 0, 0], ["Li", "4h", 0, 0.214, 0.5], ["Au", "2d", 0, 0.5, 0.5], ["O", "8j", 0.2299, 0.1422, 0.2788]], "relaxed_in": "r²SCAN", "starting_structure": "a calculated one, made by putting other elements into a structure from the Materials Project or the Crystallography Open Database and relaxing it with the learned potential PET-OMat"}, "ground_state": {"method": "r²SCAN", "program": "dft", "energy_above_hull_meV_per_atom": 24, "band_gap_eV": 2.46, "band_gap_with_spin_orbit_eV": 2.48, "magnetic_order": "none"}, "notes_on_the_results": {"notes": ["In hindsight, the test on AgO probably shows no error of HSE06's."]}, "run_times": {"this_property": ["HSE06 single point with band energies, 2 runs (10 atoms): 6 s (80 k-points, bands at 2 k-points) and 8 s (36 k-points, bands at 1 k-point) on 16 vCPUs.", "HSE06+SOC single point with band energies (10 atoms, 36 k-points, bands at 1 k-point): 39 s on 16 vCPUs (Intel Xeon).", "Together these used 14 vCPU-minutes."]}}